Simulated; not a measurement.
{"material": "amorphous SiO₂/largely crystalline HfO₂ with an oxide layer of 50% In and 50% Li, at 3.6×10¹⁴ cations/cm²", "family": "thinner and thicker dipole layers between amorphous silica and largely crystalline hafnia", "design": {"dopant": "Li", "codopant": "In", "share": 50, "cations": 4}, "added_cations_1e14_per_cm2": {"In": 1.81, "Li": 1.81}, "method": "Learned potentials made this structure. NEP89 quenched the two films, and PET-MAD relaxed them, and then, with every mass set to 25 u, melted the middle of the stack at 5000 K, held it at 3200 K for 4.5 ps, cooled it to 1400 K in 9 ps and then to 100 K, and relaxed it. r²SCAN at 500 eV (PAW, Γ point, dipole correction) then relaxed it for up to 12 steps, towards 0.12 eV/Å. Atoms tagged 0 stayed where the potentials put them, and those tagged 2 moved as one body. The undoped stacks' and crystalline oxides' values were calculated beforehand in the DFT code, with the same PAW files. A threshold shift is the vacuum step of a blank, which is the same stack with a layer of HfO₂, less this stack's. The blank's layer has as many cations as this one. What HSE06 adds to the blank is taken from a blank with eight. No cell was tested for whether bonds still join the silica to the hafnia.", "check_against_measurements": "At this dose the method failed its check. With La, Al and Y, mean shifts from the blank were 0.165 V off, where predicting no shift gives 0.166, though the three came out in the measured order. From the stack with no layer, which wasn't the check's zero, they were 0.05 V off. The measured values were interpolated or scaled from other doses, and the other elements and quantities are unchecked at this one. No measured shift was compared for In. No measured shift was compared for Li.", "limits": "There is no silicon channel, gate metal or fixed charge, and the layer was put at the interface by hand. The potentials have no explicit long-range electrostatics. PET-MAD's energies favour large dipoles more than r²SCAN's do, so it probably exaggerates differences between layers. The slab's free faces can set its gap. The melt's height is fixed by an assumed volume for each oxide, which the added thickness mostly repeats.", "note": "This is one small glass. Its step scatters from glass to glass by 0.6 to 1.2 V, depending on the layer, so only the mean of many is a prediction. A state's shares are as the DFT code divides it among the atoms, and another division would give other shares.", "zero_of_the_shifts": "The blank only adds HfO₂ to HfO₂, which should shift nothing, yet its vacuum step lies 0.21 ± 0.05 V from that of the stack with no layer, for an unknown cause. So the zero of these shifts is unsure by about that much, and those from the blank were mostly more negative than the measured ones.", "threshold_shift_of_all_cells_V": {"mean": -0.477, "standard_error": 0.083, "cells": 128, "mean_from_the_stack_with_no_layer": -0.264}, "r2SCAN": {"vacuum_step_hafnia_less_silica_eV": -0.691, "slab_gap_eV": 3.745, "highest_filled_state_shares": {"O": 0.95, "Si": 0.0, "Hf": 0.04, "In": 0.0, "Li": 0.0}, "lowest_empty_state_shares": {"O": 0.52, "Si": 0.01, "Hf": 0.14, "In": 0.32, "Li": 0.01}, "threshold_shift_V": -0.532, "largest_force_left_eV_per_angstrom": 1.265, "dopants": {"In": {"effective_coordination_number": 5.71, "oxygen_bond_angstrom": 2.16, "share_of_its_oxygens_on_Si": 0.0, "share_of_its_oxygens_on_Hf": 1.0}, "Li": {"effective_coordination_number": 2.07, "oxygen_bond_angstrom": 1.925, "share_of_its_oxygens_on_Si": 0.6, "share_of_its_oxygens_on_Hf": 0.8}}, "Si_O_Si_bridges": 45, "oxygens_on_one_Si": 6, "O_O_bonds": 0}, "structure_from_the_learned_potentials": {"cell_angstrom": [10.5, 10.5, 27.0], "elements": "O O Si O Si O Si O O O O Si O Si O O Si O O O O O O Si O O O O Si O O O Si Si Si O O Si O O Si O Si O O Si Si O O Si O Si Si O Si Si O O O O O O O O O O O Si O O Si Si Hf O O Hf O Hf Hf O O O O O O Hf O Hf O O O O O Hf Hf O Hf Hf O O Hf Hf O O Hf Hf Hf O O Hf O Hf O O O O O O Hf Hf O O O Hf O Hf O O O O O O O O O O O O Hf O O O Hf Hf In In Li O Li O O O", "tags": "11100011000100101010111111001111011110100100110001010000101110011011010122222211221222221121222212211121121121211122221212121121112111112112112111111111", "positions_angstrom": [[7.127, 2.736, 10.304], [3.343, 5.529, 9.722], [0.071, 5.398, 11.535], [10.055, 2.446, 8.804], [4.059, 4.326, 5.854], [10.076, 6.903, 7.645], [2.509, 6.626, 10.518], [8.137, 1.845, 12.781], [9.13, 8.247, 5.767], [6.52, 6.773, 7.608], [8.006, 0.011, 5.699], [4.384, 8.87, 10.468], [5.602, 4.932, 5.788], [1.937, 6.441, 5.546], [1.444, 7.333, 9.538], [5.473, 0.71, 6.436], [5.871, 5.175, 12.017], [7.048, 4.171, 7.84], [6.172, 6.567, 12.793], [9.766, 10.467, 7.552], [9.219, 0.436, 10.058], [5.649, 8.147, 9.807], [3.645, 9.58, 9.199], [2.886, 0.509, 9.143], [4.861, 3.442, 9.195], [6.979, 4.008, 12.61], [3.003, 5.303, 5.008], [2.064, 6.485, 7.171], [0.113, 10.253, 10.59], [4.408, 4.666, 12.268], [2.077, 3.33, 9.074], [9.361, 6.423, 11.477], [3.913, 1.186, 6.28], [8.859, 7.88, 11.003], [6.405, 3.918, 9.385], [4.582, 9.962, 11.662], [1.613, 5.975, 11.721], [9.46, 9.825, 6.062], [6.361, 5.212, 10.399], [7.665, 1.368, 7.893], [1.809, 9.397, 5.803], [8.115, 7.785, 9.568], [6.841, 5.403, 6.785], [6.835, 9.361, 7.812], [10.226, 8.711, 10.714], [0.636, 3.165, 9.77], [6.793, 7.977, 8.667], [0.389, 10.054, 5.278], [3.007, 0.001, 5.57], [4.11, 1.031, 11.776], [3.948, 2.685, 5.561], [3.451, 4.165, 8.876], [1.074, 7.456, 8.006], [0.328, 6.162, 5.241], [9.141, 1.09, 8.568], [9.542, 6.713, 6.119], [2.809, 1.343, 12.751], [3.537, 4.511, 7.334], [3.574, 1.412, 10.3], [5.471, 1.793, 12.202], [0.027, 4.616, 10.12], [3.166, 1.264, 7.726], [1.465, 8.93, 7.366], [0.932, 2.48, 11.207], [3.456, 7.74, 11.157], [2.218, 7.992, 5.041], [0.47, 0.147, 12.128], [6.907, 2.508, 11.929], [8.254, 5.712, 6.005], [1.335, 0.198, 9.597], [6.946, 0.243, 6.942], [1.173, 1.573, 12.541], [9.83, 8.783, 21.555], [2.827, 2.286, 19.986], [8.076, 4.69, 21.982], [8.079, 0.876, 20.467], [9.825, 2.288, 19.983], [4.578, 0.876, 20.47], [4.62, 5.133, 16.648], [8.033, 1.09, 18.251], [2.827, 7.534, 19.97], [1.078, 9.928, 21.987], [8.236, 8.847, 17.69], [8.082, 9.932, 21.988], [9.829, 5.006, 20.167], [6.329, 8.785, 21.559], [6.327, 10.26, 20.177], [1.08, 6.121, 20.45], [8.229, 9.152, 14.782], [8.122, 3.623, 18.075], [4.575, 9.931, 21.992], [6.26, 1.176, 16.311], [9.834, 7.534, 19.967], [2.829, 3.539, 21.568], [6.328, 3.542, 21.563], [8.076, 2.246, 21.939], [2.819, 2.64, 17.837], [9.827, 3.54, 21.565], [9.83, 10.26, 20.171], [2.971, 6.534, 16.287], [4.548, 10.41, 16.808], [9.148, 3.4, 13.825], [4.58, 2.244, 21.943], [4.567, 3.705, 18.132], [6.324, 7.768, 17.787], [1.078, 0.875, 20.465], [9.67, 2.387, 17.73], [0.908, 3.516, 17.782], [1.078, 7.485, 21.925], [9.803, 7.522, 17.92], [1.079, 4.684, 21.983], [7.494, 7.292, 14.03], [2.954, 4.009, 16.218], [4.532, 8.922, 18.211], [6.328, 5.007, 20.162], [8.081, 7.492, 21.921], [6.324, 2.287, 19.983], [2.83, 5.004, 20.169], [2.807, 7.822, 17.792], [8.079, 6.125, 20.448], [1.174, 6.452, 18.378], [4.58, 4.688, 21.984], [7.999, 6.414, 18.297], [2.828, 8.782, 21.558], [1.13, 1.082, 18.315], [7.868, 10.313, 16.37], [1.074, 2.241, 21.94], [4.683, 6.394, 18.247], [9.967, 6.22, 16.411], [8.09, 8.438, 12.303], [6.33, 7.537, 19.969], [2.879, 1.273, 16.357], [2.881, 9.299, 16.287], [6.091, 9.2, 16.319], [0.838, 8.859, 17.635], [9.296, 3.333, 15.793], [4.582, 7.491, 21.921], [6.232, 3.971, 16.272], [6.349, 2.574, 17.829], [2.828, 10.259, 20.174], [9.833, 0.702, 16.324], [4.571, 1.184, 18.353], [4.579, 6.123, 20.448], [1.235, 0.056, 16.643], [1.263, 5.215, 16.605], [8.06, 5.09, 16.457], [2.771, 4.73, 12.786], [10.419, 4.516, 12.848], [8.538, 10.163, 13.102], [8.364, 5.568, 14.351], [6.359, 6.622, 16.051], [0.358, 2.15, 13.793]]}, "structure_after_r2SCAN": {"cell_angstrom": [10.5, 10.5, 27.0], "elements": "O O Si O Si O Si O O O O Si O Si O O Si O O O O O O Si O O O O Si O O O Si Si Si O O Si O O Si O Si O O Si Si O O Si O Si Si O Si Si O O O O O O O O O O O Si O O Si Si Hf O O Hf O Hf Hf O O O O O O Hf O Hf O O O O O Hf Hf O Hf Hf O O Hf Hf O O Hf Hf Hf O O Hf O Hf O O O O O O Hf Hf O O O Hf O Hf O O O O O O O O O O O O Hf O O O Hf Hf In In Li O Li O O O", "tags": "11100011000100101010111111001111011110100100110001010000101110011011010122222211221222221121222212211121121121211122221212121121112111112112112111111111", "positions_angstrom": [[7.105, 2.877, 10.296], [3.322, 5.474, 9.746], [0.099, 5.41, 11.514], [10.055, 2.446, 8.804], [4.059, 4.326, 5.854], [10.076, 6.903, 7.645], [2.521, 6.585, 10.557], [8.024, 2.193, 12.789], [9.13, 8.247, 5.767], [6.52, 6.773, 7.608], [8.006, 0.011, 5.699], [4.403, 8.84, 10.446], [5.602, 4.932, 5.788], [1.937, 6.441, 5.546], [1.501, 7.269, 9.514], [5.473, 0.71, 6.436], [5.7, 5.479, 11.897], [7.048, 4.171, 7.84], [6.068, 6.944, 12.455], [9.766, 10.467, 7.552], [9.219, 0.459, 10.068], [5.654, 8.124, 9.782], [3.635, 9.546, 9.192], [2.908, 0.488, 9.114], [4.838, 3.411, 9.17], [6.78, 4.263, 12.52], [3.003, 5.303, 5.008], [2.064, 6.485, 7.171], [0.143, 10.24, 10.47], [4.27, 5.015, 12.358], [2.078, 3.267, 9.093], [9.43, 6.49, 11.402], [3.913, 1.186, 6.28], [8.936, 7.92, 10.847], [6.341, 3.989, 9.347], [4.731, 9.962, 11.588], [1.593, 6.01, 11.763], [9.46, 9.825, 6.062], [6.19, 5.311, 10.296], [7.665, 1.368, 7.893], [1.809, 9.397, 5.803], [8.14, 7.707, 9.467], [6.841, 5.403, 6.785], [6.835, 9.361, 7.812], [10.288, 8.698, 10.406], [0.645, 3.12, 9.808], [6.793, 7.977, 8.667], [0.389, 10.054, 5.278], [3.007, 0.001, 5.57], [4.174, 0.997, 11.697], [3.948, 2.685, 5.561], [3.422, 4.137, 8.872], [1.074, 7.456, 8.006], [0.328, 6.162, 5.241], [9.141, 1.09, 8.568], [9.542, 6.713, 6.119], [2.883, 1.178, 12.666], [3.537, 4.511, 7.334], [3.619, 1.39, 10.245], [5.419, 1.925, 12.153], [0.064, 4.592, 10.125], [3.166, 1.264, 7.726], [1.465, 8.93, 7.366], [0.914, 2.416, 11.255], [3.46, 7.74, 11.147], [2.218, 7.992, 5.041], [0.52, 0.021, 12.023], [6.794, 2.712, 11.897], [8.254, 5.712, 6.005], [1.341, 0.258, 9.508], [6.946, 0.243, 6.942], [1.258, 1.413, 12.505], [9.57, 9.724, 20.995], [2.567, 3.226, 19.427], [7.816, 5.63, 21.422], [7.819, 1.816, 19.907], [9.565, 3.228, 19.424], [4.318, 1.816, 19.91], [4.403, 6.051, 16.127], [7.718, 1.979, 17.74], [2.567, 8.474, 19.41], [0.818, 10.868, 21.427], [7.916, 9.774, 17.22], [7.822, 10.872, 21.428], [9.569, 5.947, 19.608], [6.069, 9.725, 20.999], [6.067, 11.201, 19.618], [0.82, 7.062, 19.89], [8.03, 9.796, 14.376], [7.882, 4.476, 17.626], [4.315, 10.872, 21.433], [6.036, 2.083, 15.756], [9.574, 8.474, 19.408], [2.569, 4.48, 21.008], [6.068, 4.483, 21.003], [7.816, 3.186, 21.379], [2.522, 3.561, 17.286], [9.567, 4.48, 21.006], [9.57, 11.201, 19.612], [2.738, 7.468, 15.823], [4.294, 11.34, 16.249], [8.575, 4.147, 13.602], [4.32, 3.184, 21.384], [4.247, 4.62, 17.539], [6.028, 8.711, 17.261], [0.818, 1.815, 19.906], [9.453, 3.173, 17.256], [0.681, 4.482, 17.206], [0.818, 8.426, 21.366], [9.553, 8.526, 17.337], [0.819, 5.624, 21.424], [7.224, 7.924, 13.749], [2.71, 4.969, 15.457], [4.235, 9.852, 17.64], [6.068, 5.948, 19.602], [7.821, 8.432, 21.361], [6.064, 3.227, 19.423], [2.57, 5.944, 19.61], [2.468, 8.834, 17.212], [7.819, 7.065, 19.888], [0.882, 7.435, 17.825], [4.32, 5.629, 21.424], [7.742, 7.351, 17.775], [2.568, 9.723, 20.998], [0.876, 2.02, 17.689], [7.606, 11.167, 15.833], [0.814, 3.181, 21.38], [4.49, 7.285, 17.708], [9.682, 7.134, 15.882], [8.198, 8.68, 12.037], [6.07, 8.477, 19.409], [2.71, 2.255, 15.83], [2.641, 10.257, 15.682], [5.8, 10.08, 15.742], [0.535, 9.813, 16.863], [9.099, 4.104, 15.416], [4.322, 8.431, 21.361], [6.017, 4.886, 15.775], [6.094, 3.451, 17.295], [2.568, 11.199, 19.614], [9.472, 1.524, 15.906], [4.35, 2.098, 17.814], [4.319, 7.063, 19.889], [1.012, 1.066, 15.813], [1.018, 6.171, 16.046], [7.855, 5.96, 16.145], [2.824, 4.648, 13.343], [10.329, 4.49, 12.8], [8.633, 10.549, 12.773], [8.119, 6.179, 13.96], [6.112, 7.503, 15.518], [0.622, 1.717, 13.913]]}, "run_times": ["melt and quench of 2 cells with the learned potential PET-MAD, 64 runs (152 atoms): 3,425 to 6,943 s each on 4 vCPUs (AMD EPYC, Intel Xeon).", "r²SCAN relaxation, 128 runs (152 atoms): 103 to 882 s each on 16 vCPUs (AMD EPYC, Intel Xeon).", "HSE06 single point, 4 runs (152 atoms): 341 to 690 s each on 16 vCPUs (AMD EPYC, Intel Xeon)."]}